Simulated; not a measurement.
{"formula": "FeNiIrZn", "space_group": "I-4m2", "property": "electric field gradients and quadrupole couplings", "method": {"name": "r²SCAN", "program": "dft", "known_error": "These runs use the DFT code's usual PAW data, as the ground state did."}, "notes": ["The gradients are for atoms at rest. Vzz is the tensor's principal value of largest size. A coupling is the size of eQVzz/h, for the isotope's tabulated quadrupole moment Q (Stone, IAEA, INDC(NDS)-0833, 2021).", "Spin–orbit coupling is left out, which can move the gradients at and beside Ir. In our tests it moved some heavy elements' by next to nothing, and Bi's in Bi₂Se₃ by over half.", "The gradients are those of the magnetic state, whose order, uneven filling of the orbitals or slight distortion can give a site a gradient or an asymmetry that the structure's symmetry forbids. Where it makes a site's atoms differ, the largest is given. An NQR line leaves out the hyperfine field of that order, which would split it.", "The remaining notes are on the crystal's structure and ground state.", "r²SCAN puts the magnetic metals Cr, Fe and Co too low in energy beside many of their compounds, so one that has been made can seem unstable, most of all where that element is among its competing phases.", "r²SCAN can give a metal moments that are too large, or that the real one lacks, and can choose the wrong order."], "caution": "Some of these results are doubtful; see the notes after them.", "structure": {"cell": {"a": 3.976, "c": 6.396}, "sites": [["Fe", "2a", 0, 0, 0], ["Ni", "2c", 0, 0.5, 0.25], ["Ir", "2d", 0, 0.5, 0.75], ["Zn", "2b", 0, 0, 0.5]], "relaxed_in": "r²SCAN", "starting_structure": "a calculated one from the Alexandria database"}, "values": {"sites": {"Fe": {"Vzz_1e21_V_per_m2": -0.99, "asymmetry": 0.0}, "Ni": {"Vzz_1e21_V_per_m2": null}, "Ir": {"Vzz_1e21_V_per_m2": 7.88, "asymmetry": 0.0, "Vzz_axis": "along c", "isotope": "191Ir", "quadrupole_coupling_size_MHz": 156, "highest_NQR_line_MHz": 77.8}, "Zn": {"Vzz_1e21_V_per_m2": -0.33, "asymmetry": 0.0, "isotope": "67Zn", "quadrupole_coupling_size_MHz": 0.985, "highest_NQR_line_MHz": 0.296}}}, "ground_state": {"method": "r²SCAN", "program": "dft", "energy_above_hull_meV_per_atom": 10, "magnetic_order": "ferromagnetic"}, "notes_on_the_results": {"notes": ["In 10²¹ V/m², Vzz comes out as +0.21 (asymmetry 0.00) at Ni. That isn't given as a value, since it changes much with the k-points.", "By Löwdin's projections in the DFT code, Ir's d orbitals hold 8.38 electrons, and dxy + dx²−y² − (dxz + dyz)/2 − dz² is −0.02, with z along the axis of Vzz. These counts move charge from anions to cations, so they compare only between sites with like neighbours, and to about 0.03 electron. A positive imbalance makes Vzz more positive, but uneven p orbitals, which aren't counted, often outweigh it.", "The gradient at Ir is less sure than the known error says.", "At Fe and Zn, a coarser mesh of k-points may change the gradient by up to a quarter, or by 0.04 × 10²¹ V/m² where it is small."]}, "run_times": {"this_property": ["r²SCAN single point with electric field gradients (4 atoms, 19,200 k-points, spin-polarised): 55 s on 16 vCPUs (Intel Xeon).", "r²SCAN single point with electric field gradients on a coarser k-mesh as a check (4 atoms, 8,192 k-points, spin-polarised): 98 s on 4 vCPUs (Intel Xeon).", "r²SCAN single point (4 atoms, 17×17×17 k-mesh, spin-polarised): 4.9 min on 4 vCPUs (Intel Xeon).", "Together these used 41 vCPU-minutes."]}}